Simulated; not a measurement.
{"formula": "YGaTeO6", "space_group": "P-31c", "property": "quasiparticle band gap", "method": {"name": "G₀W₀ from r²SCAN, without phonons or spin–orbit coupling, but for the values that name the coupling", "program": "dft", "known_error": "In our tests on 25 oxides such as SnO₂, CaO and LaAlO₃, G₀W₀ from r²SCAN missed 12 measured band gaps by 0.4 eV on average, either way, and lay 0.3 above 13 edges of absorption."}, "notes": ["For the gap with spin–orbit coupling, each band edge is moved as the coupling moves it in r²SCAN.", "Excitons absorb light below this gap: by some tens of meV in a covalent semiconductor, by up to several tenths of an eV in an oxide, and by 1 to 4 eV where molecular ions or separate groups, such as NO₂⁻ or VO₄³⁻, hold them.", "The DFT code gives the quasiparticle levels, and our own scripts extrapolate them in plane waves and k-points and interpolate them onto a denser mesh of k-points.", "Coordinates of k are in the reciprocal axes of the conventional cell."], "caution": "Some of these results are doubtful; see the notes after them.", "structure": {"cell": {"a": 5.101, "c": 9.781}, "sites": [["Y", "2b", 0, 0, 0], ["Ga", "2c", "1/3", "2/3", 0.25], ["Te", "2d", "2/3", "1/3", 0.25], ["O", "12i", 0.0085, 0.3665, 0.6402]], "relaxed_in": "r²SCAN", "starting_structure": "a calculated one from the Alexandria database"}, "values": {"band_gap_eV": 6.09, "gap_type": "indirect", "valence_top_at": "near k = (0.22, 0.18, 0.09)", "conduction_bottom_at": "Γ", "least_direct_gap_eV": 6.17, "least_direct_gap_at": "Γ", "numerical_error_eV": 0.06, "quasiparticle_weight_at_valence_top": 0.78, "quasiparticle_weight_at_conduction_bottom": 0.83, "gap_between_the_same_states_in_r²SCAN_eV": 4.17, "gap_between_the_same_states_with_bare_exchange_eV": 14.0, "band_gap_with_spin_orbit_eV": 6.1, "least_direct_gap_with_spin_orbit_eV": 6.17}, "ground_state": {"method": "r²SCAN", "program": "dft", "energy_above_hull_meV_per_atom": 0, "band_gap_eV": 4.17, "band_gap_with_spin_orbit_eV": 4.18, "magnetic_order": "none"}, "notes_on_the_results": {"notes": ["Those differ slightly, which adds to the error of any difference between the runs, and can by itself fail a check.", "On 32 k-points, with the screening and the empty bands cut off at 100 eV, G₀W₀'s gap is an unconverged 5.91 eV. Extrapolating the mesh, from 12 and 32 points, changes that by 0.00 eV. Extrapolating the basis, by runs with harder PAW files and cutoffs of up to 260 eV on a coarser mesh, and by a remainder that is fitted to higher cutoffs in small cells, changes it by +0.19 eV. An edge lies between the mesh's points, where the correction is interpolated. The numerical error is about ±0.06 eV, mostly from the basis.", "Spin–orbit coupling changes r²SCAN's gap by under 0.02 eV."]}, "run_times": {"this_property": ["G₀W₀@r²SCAN quasiparticle energies with their ground state, 2 runs (18 atoms, 577 bands, 100 eV screening cutoff): 11 s (4 k-points) and 22 s (12 k-points) on 4 vCPUs (Intel Xeon).", "G₀W₀@r²SCAN quasiparticle energies with their ground state (18 atoms, 32 k-points, 577 bands, 100 eV screening cutoff): 16 s on 16 vCPUs (AMD EPYC).", "G₀W₀@r²SCAN quasiparticle energies with their ground state, 2 runs (18 atoms, 4 k-points): 2.1 min (623 bands, 105 eV screening cutoff) and 5.1 min (1,145 bands, 165 eV screening cutoff) on 4 vCPUs (Intel Xeon).", "G₀W₀@r²SCAN quasiparticle energies with their ground state (18 atoms, 4 k-points, 2,182 bands, 260 eV screening cutoff): 3.6 min on 16 vCPUs (AMD EPYC).", "r²SCAN single point with band energies, 2 runs (18 atoms, 48 k-points): 6 s (bands at 4 k-points) and 13 s (bands at 1 k-point) on 4 vCPUs (Intel Xeon).", "r²SCAN+SOC single point with band energies (18 atoms, 48 k-points, with a search for the band edges over many further k-points): 10 s on 16 vCPUs (AMD EPYC).", "Together these used 97 vCPU-minutes."]}}